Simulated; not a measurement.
{"material": "amorphous Si₆₄P₂₃Al₁₃ oxide", "family": "silicate glasses and oxynitrides", "design": {"base": "Si", "second": "P", "second_percent": 23, "third": "Al", "third_percent": 13, "fourth": null, "fourth_percent": 0, "nitrogen": 0}, "nominal_atomic_percent": {"Al": 4.26, "O": 67.21, "P": 7.54, "Si": 20.98}, "method": "One cell of this glass, which learned potentials quenched from the melt and DFT then relaxed. One cell's values scatter about the glass's. Springs kept the hot anions from pairing. So fast a quench leaves more disorder than a real glass has, and the composition may really crystallise or unmix. VASP then calculated the cells in r²SCAN+rVV10 at one k-point, without spin. A cell counts as relaxed if no force is over 0.15 eV/Å. A learned potential proposes how the ions follow a strain or a field, and directions in which it slides are pinned. That can leave one cell's modulus a fifth too high. The moduli are Voigt's averages, an upper bound. Neighbours are counted within 1.32 times the cation's usual distance to its three nearest anions, and their means are over the cations. The mean bond length averages each kind of bond's median. The formation energy is from the elements' crystals and molecules, whose runs had their own cutoff and k-meshes, with no correction. The electrons' responses are plain r²SCAN's. The spectrum is of independent electrons on a finer mesh, with the empty bands raised by HSE06's shift. Tauc's line is fitted where α is 30,000 to 200,000 per cm, and no gap is given where it ends well below the cells' lowest transitions. The index is at 633 nm, from ε∞ in a finite field, with that spectrum's dispersion.", "check_against_measurements": {"summary": "Against measurements on dense films and bulk glasses of oxides and oxynitrides, this method's mean error, and its root-mean-square error in a change, were: density 1% low and 5% (45 cases); Young's modulus 18% low and 21% (29 cases); index 1% high and 3% (34 cases); dielectric constant κ 3% low and 37% (76 cases); Tauc gap 13% low and 23% (31 cases, and 1 with no value). Over amorphous materials of all sorts, they were 1% high and 2% for 50 bond lengths, and 1% high and 13% for 53 coordination numbers. No formation energy or thermal conductivity was compared.", "properties": {"density": {"bar": "met", "least_change_taken_as_resolved": "12%"}, "Young's modulus": {"bar": "missed, with an error in a change of 21% (23% among films), against a bar of 11% and 64% for predicting no change", "least_change_taken_as_resolved": "26%"}, "refractive index": {"bar": "missed, with an error in a change of 4.1% among films, against a bar of 3.5% and 19% for predicting no change", "least_change_taken_as_resolved": "7%"}, "dielectric constant κ": {"bar": "missed, with an error in a change of 37% (45% among films), against a bar of 15% and 90% for predicting no change", "least_change_taken_as_resolved": "57%"}, "Tauc gap": {"bar": "missed, with an error in a change of 23%, against a bar of 9% and 39% for predicting no change", "least_change_taken_as_resolved": "26%"}, "mean bond length": {"bar": "missed, with an error in a change of 2.7% among films, against a bar of 2% and 22% for predicting no change", "least_change_taken_as_resolved": "4%"}, "mean coordination number": {"bar": "missed, with an error in a change of 13% (15% among films), against a bar of 10% and 69% for predicting no change", "least_change_taken_as_resolved": "17%"}}}, "atoms_in_the_cell": {"Al": 5, "O": 67, "P": 7, "Si": 21}, "density_g_per_cm3": 2.161, "youngs_modulus_gpa": 58.83, "mean_coordination": 4.0, "mean_bond_length_angstrom": 1.617, "formation_energy_ev_per_atom": -2.859, "static_dielectric_constant": 3.796, "refractive_index": 1.45, "tauc_gap_ev": 7.611, "bulk_modulus_gpa": 33.603, "shear_modulus_gpa": 24.346, "electronic_dielectric_constant": 2.081, "hse06_gap_between_levels_at_gamma_ev": 6.209, "failures": [], "structure_from_the_learned_potential": {"cubic_cell_side_angstrom": 11.573, "positions_angstrom": {"Al": [[8.293, 0.645, 0.842], [4.963, 2.888, 0.589], [9.255, 5.543, 2.99], [6.013, 8.236, 0.14], [5.301, 3.883, 6.053]], "O": [[7.562, 11.29, 5.326], [6.765, 0.198, 1.493], [5.431, 6.541, 11.299], [2.702, 8.978, 1.968], [0.149, 11.569, 3.235], [2.264, 6.057, 7.359], [9.348, 6.846, 7.443], [4.102, 11.208, 1.664], [3.156, 7.011, 5.281], [4.078, 0.132, 9.082], [2.029, 1.129, 10.202], [0.658, 0.684, 0.771], [7.697, 8.702, 8.17], [3.021, 10.147, 6.919], [3.384, 6.556, 1.149], [6.821, 8.02, 1.623], [8.788, 7.001, 9.962], [6.557, 3.536, 0.216], [10.097, 8.338, 0.794], [8.753, 1.761, 6.438], [11.269, 5.311, 6.727], [4.076, 7.84, 7.349], [4.055, 4.388, 0.171], [7.202, 11.084, 8.694], [6.86, 9.173, 10.426], [8.96, 1.671, 3.908], [8.502, 0.229, 10.767], [10.254, 8.978, 8.841], [10.97, 2.326, 2.33], [1.54, 4.963, 5.053], [4.65, 5.498, 6.713], [9.911, 4.21, 3.963], [10.189, 11.396, 5.284], [7.013, 9.18, 3.944], [8.216, 6.782, 3.579], [10.685, 6.375, 2.368], [5.638, 6.971, 3.81], [8.656, 2.409, 0.81], [9.778, 11.54, 8.471], [3.672, 5.112, 3.588], [8.103, 2.04, 8.84], [10.678, 5.974, 11.558], [11.394, 1.932, 4.819], [8.888, 4.19, 7.31], [8.609, 4.456, 10.869], [2.322, 10.407, 11.43], [5.946, 4.366, 4.501], [2.151, 1.073, 7.211], [9.717, 0.041, 1.615], [5.34, 9.529, 8.463], [3.471, 2.594, 8.842], [4.993, 2.047, 2.103], [5.392, 9.833, 5.87], [4.342, 1.76, 11.0], [8.297, 4.703, 1.728], [1.544, 3.538, 7.33], [0.557, 10.508, 7.762], [1.122, 11.289, 5.39], [4.543, 9.093, 0.116], [6.52, 3.178, 7.028], [5.499, 11.481, 3.787], [3.86, 2.918, 6.206], [5.507, 5.312, 1.896], [0.871, 7.378, 0.83], [0.038, 10.855, 10.247], [10.432, 5.144, 9.154], [1.726, 6.865, 3.169]], "P": [[11.512, 0.38, 4.694], [6.767, 9.647, 9.004], [4.601, 5.707, 0.679], [8.011, 3.751, 0.574], [10.885, 7.137, 1.05], [3.559, 1.315, 9.776], [3.588, 6.557, 6.695]], "Si": [[9.068, 7.902, 8.634], [1.76, 11.143, 6.926], [5.372, 0.481, 2.24], [5.274, 5.422, 3.527], [10.241, 2.692, 3.723], [9.945, 5.34, 7.623], [1.263, 11.53, 11.05], [6.986, 7.734, 3.188], [8.767, 0.74, 5.225], [6.341, 10.433, 4.666], [2.181, 7.487, 1.758], [3.483, 9.955, 0.893], [8.441, 0.51, 9.241], [10.927, 10.464, 8.854], [1.228, 4.927, 6.635], [8.01, 2.827, 7.409], [2.477, 5.943, 4.207], [4.452, 9.444, 7.094], [2.825, 2.531, 7.34], [9.597, 5.662, 10.427], [11.083, 0.759, 1.87]]}}, "structure_relaxed_by_dft": {"cubic_cell_side_angstrom": 11.566, "positions_angstrom": {"Al": [[8.285, 0.648, 0.848], [4.965, 2.884, 0.577], [9.25, 5.544, 2.998], [6.011, 8.219, 0.127], [5.302, 3.884, 6.046]], "O": [[7.571, 11.264, 5.3], [6.749, 0.23, 1.493], [5.414, 6.538, 11.275], [2.719, 8.953, 1.991], [0.152, 0.012, 3.228], [2.283, 6.052, 7.35], [9.329, 6.838, 7.441], [4.092, 11.208, 1.67], [3.156, 6.992, 5.261], [4.098, 0.118, 9.073], [2.062, 1.112, 10.207], [0.65, 0.7, 0.758], [7.689, 8.712, 8.164], [3.007, 10.128, 6.914], [3.369, 6.536, 1.132], [6.826, 7.974, 1.602], [8.757, 7.002, 9.957], [6.561, 3.534, 0.233], [10.096, 8.363, 0.794], [8.733, 1.74, 6.448], [11.28, 5.33, 6.744], [4.082, 7.831, 7.325], [4.06, 4.38, 0.147], [7.184, 11.082, 8.699], [6.847, 9.166, 10.415], [8.958, 1.686, 3.914], [8.484, 0.22, 10.77], [10.246, 8.968, 8.839], [10.964, 2.34, 2.33], [1.55, 4.938, 5.064], [4.658, 5.496, 6.683], [9.921, 4.225, 3.974], [10.195, 11.398, 5.274], [6.97, 9.173, 3.911], [8.201, 6.773, 3.59], [10.664, 6.396, 2.367], [5.621, 6.953, 3.793], [8.658, 2.408, 0.803], [9.763, 11.531, 8.474], [3.666, 5.089, 3.574], [8.096, 2.044, 8.847], [10.655, 5.997, 11.559], [11.395, 1.941, 4.818], [8.911, 4.17, 7.302], [8.603, 4.459, 10.875], [2.31, 10.385, 11.454], [5.944, 4.339, 4.481], [2.147, 1.066, 7.223], [9.705, 0.051, 1.625], [5.339, 9.515, 8.452], [3.487, 2.575, 8.842], [4.959, 2.065, 2.104], [5.387, 9.838, 5.868], [4.373, 1.744, 10.983], [8.3, 4.693, 1.737], [1.547, 3.532, 7.353], [0.536, 10.5, 7.732], [1.13, 11.304, 5.378], [4.549, 9.086, 0.136], [6.521, 3.195, 7.03], [5.49, 11.492, 3.788], [3.86, 2.918, 6.206], [5.49, 5.306, 1.876], [0.861, 7.385, 0.834], [0.058, 10.848, 10.224], [10.422, 5.154, 9.159], [1.711, 6.83, 3.16]], "P": [[11.514, 0.391, 4.685], [6.756, 9.646, 8.999], [4.589, 5.701, 0.663], [8.014, 3.75, 0.581], [10.87, 7.156, 1.054], [3.582, 1.3, 9.77], [3.596, 6.55, 6.673]], "Si": [[9.053, 7.9, 8.627], [1.754, 11.135, 6.916], [5.354, 0.501, 2.245], [5.269, 5.399, 3.511], [10.243, 2.705, 3.73], [9.945, 5.338, 7.622], [1.269, 11.517, 11.048], [6.972, 7.719, 3.178], [8.763, 0.737, 5.222], [6.328, 10.429, 4.656], [2.175, 7.471, 1.759], [3.482, 9.942, 0.913], [8.428, 0.512, 9.245], [10.917, 10.455, 8.842], [1.238, 4.92, 6.647], [8.007, 2.825, 7.411], [2.47, 5.916, 4.198], [4.446, 9.44, 7.086], [2.828, 2.523, 7.341], [9.58, 5.672, 10.427], [11.074, 0.773, 1.864]]}}, "run_times": ["melt and quench on the learned potential PET-MAD-S 1.6 (with VASP's single points, to correct its pressure), 6 runs (100 to 101 atoms): 6,013 to 10,061 s each on 4 vCPUs (AMD EPYC, Intel Xeon).", "r²SCAN+rVV10 relaxation in VASP, 6 runs (100 to 101 atoms): 260 to 424 s each on 16 vCPUs (AMD EPYC, Intel Xeon).", "r²SCAN response to a field in VASP, 4 runs (100 to 101 atoms): 620 to 3,693 s each on 16 vCPUs (AMD EPYC, Intel Xeon).", "r²SCAN+rVV10 force constants in VASP, 4 runs (100 to 101 atoms): 391 to 942 s each on 16 vCPUs (AMD EPYC).", "r²SCAN+rVV10 elastic constants in VASP, 6 runs (100 to 101 atoms): 615 to 5,719 s each on 16 vCPUs (AMD EPYC, Intel Xeon).", "HSE06 levels in VASP, 4 runs (100 to 101 atoms): 122 to 150 s each on 16 vCPUs (AMD EPYC, Intel Xeon).", "r²SCAN optical spectrum in VASP, 4 runs (100 to 101 atoms): 339 to 977 s each on 16 vCPUs (AMD EPYC, Intel Xeon).", "r²SCAN response to a field in VASP (again, by damped steps, as the Born charges had missed their sum rule), 2 runs (100 to 101 atoms): 1,234 to 1,350 s each on 16 vCPUs (AMD EPYC)."]}